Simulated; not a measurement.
{"formula": "MgGa2Te4", "space_group": "I-4", "property": "Seebeck coefficient against doping and temperature", "of": {"carriers": "electrons"}, "method": {"name": "Boltzmann equation at a constant relaxation time, on HSE06's bands with spin–orbit coupling, as our own script fitted them to its levels and r²SCAN's", "program": "The DFT code and BoltzTraP2 26.3.1", "known_error": "In our only tests with gaps over 1 eV in r²SCAN, on three oxides and TiCoSb, whose gaps reach 2.2 eV, it fell short of all 14 measured coefficients, typically by a third."}, "notes": ["BoltzTraP2 interpolated the bands from 243 k-points that symmetry leaves distinct, and misses further points near the edges by about 1 meV.", "Each mass is that of one parabolic band with as many electrons and the same conductivity or Seebeck coefficient.", "The values without an axis are for grains of all orientations side by side.", "While one sign of carrier conducts, the coefficient depends on how the relaxation time changes with energy, and not on its length. The second set of values has scattering in proportion to the density of states, which in doped crystals missed measurements by more, nearly always falling short, and sometimes had the wrong sign.", "Doping only moves the Fermi level in the static crystal's bands, which is crude at 10²¹ per cm³. Phonon drag and polarons are left out, and whether the crystal can be so doped or so heated isn't calculated.", "The remaining notes are on the crystal's structure and ground state.", "The gap in r²SCAN+rVV10 is typically 20 to 30% too narrow, by our tests.", "With spin–orbit coupling a gap in r²SCAN+rVV10 is usually too narrow, so it needn't be nearer the real one than the gap without."], "caution": "Some of these results are doubtful; see the notes after them.", "structure": {"cell": {"a": 6.17, "c": 11.737}, "sites": [["Mg", "2a", 0, 0, 0], ["Ga", "2b", 0, 0, 0.5], ["Ga", "2c", 0, 0.5, 0.25], ["Te", "8g", 0.2274, 0.2487, 0.6369]], "relaxed_in": "r²SCAN+rVV10", "starting_structure": "a calculated one, made by putting other elements into a structure from the Materials Project or the Crystallography Open Database and relaxing it with the learned potential PET-OMat"}, "values": {"net_doping_per_cm3": [1e+18, 1e+19, 1e+20, 1e+21], "seebeck_coefficient_microvolt_per_K": {"300 K": [-419, -240, -115, -52], "600 K": [-570, -376, -206, -95], "900 K": [-658, -461, -275, -130]}, "seebeck_coefficient_with_scattering_by_density_of_states_microvolt_per_K": {"300 K": [-316, -138, -53, -1], "600 K": [-446, -255, -102, -14], "900 K": [-529, -333, -155, -35]}, "seebeck_coefficient_by_axis_microvolt_per_K": {"a": {"300 K": [-418, -240, -118, -56], "600 K": [-575, -381, -212, -102], "900 K": [-666, -469, -283, -137]}, "c": {"300 K": [-421, -242, -111, -43], "600 K": [-561, -367, -193, -79], "900 K": [-640, -443, -256, -110]}}, "conductivity_over_relaxation_time_1e18_per_ohm_m_s": {"300 K": [0.061, 0.58, 5.4, 43], "600 K": [0.053, 0.53, 5.1, 40], "900 K": [0.047, 0.47, 4.5, 37]}, "conductivity_over_relaxation_time_by_axis_1e18_per_ohm_m_s": {"a": {"300 K": [0.06, 0.57, 5.3, 46], "600 K": [0.053, 0.53, 5.1, 44], "900 K": [0.048, 0.48, 4.7, 41]}, "c": {"300 K": [0.063, 0.6, 5.6, 37], "600 K": [0.054, 0.53, 5.0, 34], "900 K": [0.044, 0.44, 4.2, 30]}}, "undoped_seebeck_coefficient_microvolt_per_K": {"900 K": -164}, "undoped_seebeck_coefficient_with_scattering_by_density_of_states_microvolt_per_K": {"900 K": -387}, "undoped_seebeck_coefficient_by_axis_microvolt_per_K": {"a": {"900 K": -190}, "c": {"900 K": -110}}, "undoped_conductivity_over_relaxation_time_1e18_per_ohm_m_s": {"900 K": 4.7e-05}, "undoped_conductivity_over_relaxation_time_by_axis_1e18_per_ohm_m_s": {"a": {"900 K": 4.7e-05}, "c": {"900 K": 4.6e-05}}, "undoped_carriers_of_each_sign_per_cm3": {"900 K": 570000000000000.0}, "fermi_level_above_the_conduction_band_bottom_eV": {"300 K": [-0.05, 0.01, 0.12, 0.32], "600 K": [-0.18, -0.06, 0.08, 0.3], "900 K": [-0.35, -0.17, 0.02, 0.27]}, "conductivity_mass_in_electron_masses": {"300 K": [0.46, 0.48, 0.52, 0.65], "600 K": [0.53, 0.53, 0.56, 0.7], "900 K": [0.6, 0.6, 0.62, 0.76]}, "seebeck_mass_in_electron_masses": {"300 K": [0.56, 0.63, 0.92, 1.8], "600 K": [0.91, 0.93, 1.1, 1.7], "900 K": [1.2, 1.2, 1.3, 1.7]}, "highest_power_factor_over_relaxation_time_1e10_W_per_m_K2_s": {"300 K": 12, "600 K": 37, "900 K": 62}, "doping_at_that_power_factor_per_cm3": {"300 K": 1e+21, "600 K": 1e+21, "900 K": 1e+21}, "seebeck_coefficient_at_that_power_factor_microvolt_per_K": {"300 K": -52, "600 K": -95, "900 K": -130}, "with_a_coefficient_of_at_least_100_microvolt_per_K": {"highest_power_factor_over_relaxation_time_1e10_W_per_m_K2_s": {"300 K": 7.5, "600 K": 36}, "doping_at_that_power_factor_per_cm3": {"300 K": 1e+20, "600 K": 9e+20}, "seebeck_coefficient_at_that_power_factor_microvolt_per_K": {"300 K": -101, "600 K": -101}}, "gap_of_these_bands_eV": 1.9}, "ground_state": {"method": "r²SCAN+rVV10", "program": "dft", "energy_above_hull_meV_per_atom": 0, "magnetic_order": "none"}, "notes_on_the_results": {"notes": ["The bands are r²SCAN's, corrected by a fit to HSE06's own levels at 45 k-points. Near the edges the fit misses a point that is left out of it by about 7 meV, on average.", "The bands have a gap of 1.90 eV, against a gap of 1.52 eV in r²SCAN with spin–orbit coupling.", "Within 0.3 eV of their bottom, the conduction bands have minima at the zone-boundary point k = (0, 0, 1) (one valley), at the zone-boundary point k = (0, 0, 1) (one valley, 0.06 eV higher), at the zone-boundary point k = (0.5, 0.5, 0) (2 valleys, 0.15 eV higher), at Γ (one valley, 0.24 eV higher) and further off at other points. Here k is in the reciprocal axes of the conventional cell. Valleys with a barrier of under 15 meV between them count as one.", "The undoped values hang on the gap, and the coefficient above all on the assumption that electrons and holes have the same relaxation time. At 900 K they hold only for a perfect crystal, since a real one's defects can outnumber so few carriers. At 900 K the coefficient can be tens of μV/K off, since the sums count no state over 18 kT from the Fermi level. At 300 and 600 K the gap is too wide for the sums to give them.", "The highest power factor is sought among the dopings of 10¹⁷ to 10²¹ per cm³ that give the coefficient the carriers' own sign, and leave the Fermi level within 0.5 eV of the gap. At 300, 600 and 900 K it is still rising at one of those limits. At 300 and 600 K its coefficient is under 100 μV/K in size, so the carriers' own conduction of heat would leave a poor thermoelectric."]}, "run_times": {"this_property": ["r²SCAN single point, 2 runs (7 atoms): 11 s (200 k-points) and 12 s (4×4×4 k-mesh) on 4 vCPUs (Intel Xeon).", "r²SCAN single point with band energies, 4 runs (7 atoms, 4×4×4 k-mesh): from 8 s (bands at 4 k-points) to 20 s (bands at 62 k-points) on 4 vCPUs, summing to 48 s.", "r²SCAN+SOC single point with band energies, 5 runs (7 atoms, 4×4×4 k-mesh): from 8 s (bands at 11 k-points) to 47 s (bands at 127 k-points) on 16 vCPUs (AMD EPYC), summing to 1.9 min.", "r²SCAN+SOC single point with band energies (7 atoms, 4×4×4 k-mesh, bands at 5 k-points): 21 s on 4 vCPUs (Intel Xeon 6975P-C).", "Gaussian-process model of a hybrid's correction to the bands, 3 runs: 1 to 2 s each on 4 vCPUs (Intel Xeon), summing to 5 s.", "HSE06+SOC single point with band energies, 2 runs (7 atoms, 16 k-points, light settings): 2.3 min (bands at 18 k-points) and 3.4 min (bands at 22 k-points) on 16 vCPUs (AMD EPYC).", "BoltzTraP2, band interpolation and Boltzmann transport (7 atoms, 14 bands, 243 irreducible k-points): 17 s on 4 vCPUs (Intel Xeon).", "BoltzTraP2, band interpolation and search for valleys (7 atoms, 14 bands, 243 irreducible k-points): 11 s on 4 vCPUs (Intel Xeon).", "Together these used 2.2 vCPU-hours."]}}